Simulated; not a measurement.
{"material": "amorphous SiO₂/largely crystalline HfO₂ with an oxide layer of 50% Gd and 50% Ti", "family": "dipole layers between amorphous silica and largely crystalline hafnia", "design": {"dopant": "Gd", "codopant": "Ti", "share": 50}, "added_cations_1e14_per_cm2": {"Gd": 3.63, "Ti": 3.63}, "method": "Learned potentials made this structure. NEP89 quenched the two films, and PET-MAD relaxed them, and then, with every mass set to 25 u, melted the middle of the stack at 5000 K, held it at 3200 K for 4.5 ps, cooled it to 1400 K in 9 ps and then to 100 K, and relaxed it. r²SCAN in VASP at 420 eV (PAW, Γ point, dipole correction) then relaxed it for up to 12 steps, towards 0.12 eV/Å. Atoms tagged 0 stayed where the potentials put them, and those tagged 2 moved as one body. A threshold shift is the vacuum step of a blank, which is the same stack with a layer of HfO₂, less this stack's. The learned potential is poor for open 4f shells, so it melted Y in place of Gd, and only the DFT relaxation tells the two apart. There Gd is trivalent, with its 4f electrons held in the core, so their levels are left out of the gap. Our DFT code has no PAW file of Eu, Gd or Yb with 4f in the core, so VASP calculated these cells. The undoped ones are our DFT code's.", "check_against_measurements": "This method missed its check: for six elements, differences between mean shifts were 0.32 V off, where 0.25 was allowed and predicting no change gives 0.44. That supports a large change's direction, and not its size. The other quantities are unchecked. Measured with Gd alone, in other stacks: about −0.35 V from a cap of unknown dose, though +0.11 V without the gate's silicon overlayer (Caraveo-Frescas et al., Applied Physics Letters, 2012). Measured with Ti alone, in other stacks: about +0.25 V for 1 nm of its oxide (Maeng et al., Applied Physics Letters 96, 082905, 2010).", "limits": "There is no silicon channel, gate metal or fixed charge, and the layer was put at the interface by hand. The potentials have no explicit long-range electrostatics. PET-MAD's energies favour large dipoles more than r²SCAN's do, so it probably exaggerates differences between layers. The slab's free faces can set its gap. The melt's height is fixed by an assumed volume for each oxide, which the added thickness mostly repeats.", "note": "This is one small glass. Its step scatters from glass to glass by 0.6 to 1.2 V, depending on the layer, so only the mean of many is a prediction. A state's shares are of its weight inside VASP's PAW spheres, and another division would give other shares.", "zero_of_the_shifts": "The blank only adds HfO₂ to HfO₂, which should shift nothing, yet its vacuum step lies 0.26 ± 0.05 V from that of the stack with no layer, for an unknown cause. So the zero of these shifts is unsure by about that much, and those from the blank were mostly more negative than the measured ones.", "threshold_shift_of_all_cells_V": {"mean": -0.309, "standard_error": 0.072, "cells": 126, "mean_from_the_stack_with_no_layer": -0.04}, "r2SCAN": {"vacuum_step_hafnia_less_silica_eV": -1.466, "slab_gap_eV": 3.537, "highest_filled_state_shares": {"Si": 0.0, "O": 0.94, "Hf": 0.06, "Ti": 0.0, "Gd": 0.0}, "lowest_empty_state_shares": {"Si": 0.0, "O": 0.07, "Hf": 0.01, "Ti": 0.89, "Gd": 0.02}, "threshold_shift_V": -0.466, "largest_force_left_eV_per_angstrom": 0.259, "dopants": {"Gd": {"effective_coordination_number": 5.14, "oxygen_bond_angstrom": 2.297, "share_of_its_oxygens_on_Si": 0.33, "share_of_its_oxygens_on_Hf": 0.57}, "Ti": {"effective_coordination_number": 3.88, "oxygen_bond_angstrom": 1.84, "share_of_its_oxygens_on_Si": 0.29, "share_of_its_oxygens_on_Hf": 0.36}}, "Si_O_Si_bridges": 44, "oxygens_on_one_Si": 8, "O_O_bonds": 0}, "structure_from_the_learned_potentials": {"cell_angstrom": [10.5, 10.5, 29.0], "elements": "Si O O O O Si Si O O O Si O Si O O Si Si O Si Si O O O O O O O Si O O Si O O O O O O O Si O Si Si O O Si O Si O O O O Si O O O O Si O O O Si O O Si O O Si O O Si Si Si O Hf Hf O O O O O O O O Hf O Hf O O O O O Hf O Hf O Hf O O O O O Hf Hf O O Hf Hf O O O O O Hf Hf O O O O Hf Hf O O O O Hf Hf O O O O Hf Hf O O Hf Hf O Hf Hf O O O Hf O Ti O O Gd O Gd O O O O O Gd O O O O Ti Ti O Gd Ti O", "tags": "0000010110110111001010101011001011000011011001010110110111100001101001002212221211111122212121211221211122121112221111221221121112222221122122111111111111111111111111", "positions_angstrom": [[2.89, 8.423, 5.812], [7.888, 6.806, 6.16], [8.286, 2.009, 7.139], [9.665, 8.575, 5.664], [4.387, 8.602, 5.237], [0.535, 1.274, 12.951], [6.776, 9.222, 8.694], [4.255, 3.84, 9.499], [0.759, 5.418, 12.833], [8.072, 8.752, 7.83], [9.58, 8.593, 11.102], [0.233, 5.222, 10.25], [1.938, 3.24, 6.879], [7.138, 0.219, 9.205], [7.799, 6.721, 13.744], [9.261, 5.814, 9.972], [1.843, 8.073, 8.353], [3.144, 2.26, 6.4], [7.942, 5.312, 12.958], [1.388, 6.0, 6.354], [5.966, 2.172, 10.557], [4.971, 0.527, 5.647], [0.471, 8.414, 11.924], [1.742, 9.541, 5.455], [8.377, 5.359, 11.341], [8.966, 5.626, 8.349], [9.352, 7.399, 10.075], [0.225, 4.264, 13.788], [0.643, 9.047, 7.812], [0.4, 2.81, 6.575], [9.934, 0.896, 10.168], [2.182, 4.626, 6.116], [3.098, 8.995, 12.26], [0.454, 2.869, 13.104], [7.006, 9.18, 5.402], [5.868, 2.868, 6.091], [1.496, 6.551, 7.885], [10.315, 5.756, 6.056], [2.02, 8.18, 11.412], [6.425, 8.412, 10.08], [8.16, 8.385, 6.235], [7.078, 1.011, 10.592], [8.573, 1.602, 10.791], [10.125, 0.452, 6.184], [8.85, 5.644, 6.725], [3.026, 1.642, 10.24], [0.329, 9.528, 6.274], [2.108, 8.553, 9.842], [4.987, 1.571, 8.151], [0.556, 1.074, 11.326], [2.37, 6.594, 11.365], [9.874, 1.693, 7.156], [9.656, 9.832, 10.104], [6.347, 0.003, 11.683], [2.157, 7.042, 5.377], [5.756, 8.234, 12.82], [6.663, 8.85, 11.686], [2.239, 3.963, 11.116], [8.259, 8.754, 12.015], [5.635, 9.435, 7.567], [4.702, 1.822, 6.558], [6.578, 3.609, 8.453], [3.113, 8.473, 7.429], [1.409, 5.3, 11.357], [2.585, 8.926, 15.214], [1.97, 3.516, 8.464], [2.801, 3.172, 9.824], [10.328, 1.296, 8.641], [8.047, 4.34, 6.261], [5.407, 2.793, 9.168], [7.188, 3.207, 6.983], [5.518, 9.542, 5.953], [3.471, 2.034, 21.936], [10.47, 0.564, 23.329], [1.626, 7.325, 18.291], [6.967, 2.033, 21.94], [5.216, 4.521, 23.705], [5.222, 6.962, 23.756], [1.809, 0.607, 19.702], [5.223, 9.77, 23.702], [9.748, 0.654, 13.692], [7.036, 8.863, 18.104], [8.799, 8.614, 20.118], [3.391, 9.815, 19.672], [2.446, 6.23, 16.847], [10.475, 4.759, 19.638], [10.468, 4.561, 21.748], [10.465, 7.285, 21.943], [10.476, 9.812, 21.744], [5.637, 7.63, 15.932], [1.723, 9.768, 23.699], [2.915, 4.685, 15.819], [3.468, 4.562, 21.75], [3.447, 4.57, 19.59], [10.469, 2.036, 21.942], [7.116, 4.663, 19.592], [1.661, 8.575, 20.096], [3.469, 7.282, 21.946], [8.717, 4.521, 23.704], [2.539, 1.102, 16.89], [6.973, 7.281, 21.937], [1.534, 2.078, 18.357], [8.665, 7.381, 18.509], [1.714, 5.854, 19.682], [1.723, 1.709, 23.752], [3.472, 0.563, 23.327], [8.689, 2.052, 18.26], [8.715, 6.965, 23.763], [7.753, 3.939, 17.799], [4.702, 3.47, 15.632], [8.729, 3.312, 20.071], [3.475, 9.807, 21.745], [6.969, 5.815, 23.332], [8.717, 3.151, 22.231], [5.287, 3.69, 20.003], [3.365, 8.584, 18.067], [4.279, 6.131, 18.846], [4.791, 0.621, 19.12], [6.968, 0.566, 23.331], [8.718, 8.401, 22.228], [3.551, 5.679, 14.336], [1.716, 4.517, 23.704], [8.723, 9.774, 23.696], [5.224, 8.694, 20.022], [5.286, 7.648, 18.053], [1.718, 8.398, 22.228], [8.797, 5.892, 19.956], [3.13, 3.485, 17.852], [10.295, 6.05, 17.958], [5.217, 1.714, 23.758], [5.218, 3.153, 22.23], [5.222, 8.399, 22.229], [1.713, 6.96, 23.758], [6.97, 9.811, 21.747], [10.464, 5.813, 23.334], [6.75, 10.263, 19.481], [1.671, 3.324, 20.082], [1.72, 3.151, 22.228], [3.466, 5.813, 23.335], [10.396, 0.895, 18.106], [8.717, 1.714, 23.758], [6.97, 4.559, 21.749], [10.399, 9.973, 19.606], [8.951, 2.057, 16.142], [2.748, 0.153, 15.268], [9.116, 4.564, 13.982], [8.377, 6.875, 16.404], [3.797, 0.704, 11.947], [1.987, 0.804, 13.548], [9.309, 4.691, 16.435], [6.892, 1.207, 17.929], [4.44, 2.43, 12.973], [10.463, 8.568, 18.126], [8.588, 0.606, 19.771], [7.886, 9.576, 15.224], [4.84, 1.739, 17.097], [0.891, 4.315, 15.272], [6.905, 1.798, 14.34], [6.792, 6.382, 18.605], [6.617, 4.435, 13.168], [5.632, 3.1, 14.017], [7.391, 7.814, 15.208], [10.484, 3.455, 18.025], [4.068, 7.728, 14.148], [8.355, 0.869, 14.912], [4.477, 0.438, 15.281]]}, "structure_after_r2SCAN": {"cell_angstrom": [10.5, 10.5, 29.0], "elements": "Si O O O O Si Si O O O Si O Si O O Si Si O Si Si O O O O O O O Si O O Si O O O O O O O Si O Si Si O O Si O Si O O O O Si O O O O Si O O O Si O O Si O O Si O O Si Si Si O Hf Hf O O O O O O O O Hf O Hf O O O O O Hf O Hf O Hf O O O O O Hf Hf O O Hf Hf O O O O O Hf Hf O O O O Hf Hf O O O O Hf Hf O O O O Hf Hf O O Hf Hf O Hf Hf O O O Hf O Ti O O Gd O Gd O O O O O Gd O O O O Ti Ti O Gd Ti O", "tags": "0000010110110111001010101011001011000011011001010110110111100001101001002212221211111122212121211221211122121112221111221221121112222221122122111111111111111111111111", "positions_angstrom": [[2.89, 8.423, 5.812], [7.888, 6.806, 6.16], [8.286, 2.009, 7.139], [9.665, 8.575, 5.664], [4.387, 8.602, 5.237], [0.398, 1.183, 12.786], [6.776, 9.222, 8.694], [4.264, 3.856, 9.469], [0.696, 5.374, 12.799], [8.072, 8.752, 7.83], [9.479, 8.578, 11.089], [0.35, 5.504, 10.21], [1.938, 3.24, 6.879], [7.097, 0.224, 9.207], [7.923, 6.626, 13.355], [9.282, 5.779, 9.942], [1.843, 8.073, 8.353], [3.144, 2.26, 6.4], [7.946, 5.149, 12.72], [1.388, 6.0, 6.354], [5.97, 2.193, 10.572], [4.971, 0.527, 5.647], [0.391, 8.406, 11.876], [1.742, 9.541, 5.455], [8.45, 5.014, 11.149], [8.966, 5.626, 8.349], [9.052, 7.316, 10.233], [0.165, 4.078, 13.558], [0.643, 9.047, 7.812], [0.4, 2.81, 6.575], [9.893, 0.767, 10.098], [2.182, 4.626, 6.116], [3.042, 9.087, 12.25], [0.376, 2.792, 12.671], [7.006, 9.18, 5.402], [5.868, 2.868, 6.091], [1.496, 6.551, 7.885], [10.315, 5.756, 6.056], [1.962, 8.254, 11.435], [6.395, 8.423, 10.083], [8.16, 8.385, 6.235], [7.048, 0.999, 10.602], [8.576, 1.507, 10.788], [10.125, 0.452, 6.184], [8.85, 5.644, 6.725], [3.031, 1.688, 10.293], [0.329, 9.528, 6.274], [2.095, 8.481, 9.852], [4.987, 1.571, 8.151], [0.565, 0.801, 11.212], [2.41, 6.691, 11.612], [9.874, 1.693, 7.156], [9.572, 9.711, 9.96], [6.255, 0.003, 11.677], [2.157, 7.042, 5.377], [5.788, 8.15, 12.83], [6.624, 8.855, 11.681], [2.28, 4.085, 11.068], [8.216, 8.931, 12.027], [5.635, 9.435, 7.567], [4.702, 1.822, 6.558], [6.578, 3.609, 8.453], [3.113, 8.473, 7.429], [1.454, 5.397, 11.376], [2.354, 8.573, 14.992], [1.97, 3.516, 8.464], [2.81, 3.201, 9.828], [10.328, 1.296, 8.641], [8.047, 4.34, 6.261], [5.407, 2.794, 9.17], [7.188, 3.207, 6.983], [5.518, 9.542, 5.953], [3.346, 1.795, 21.495], [10.345, 0.325, 22.888], [1.504, 7.106, 17.86], [6.842, 1.795, 21.5], [5.091, 4.282, 23.265], [5.097, 6.723, 23.316], [1.685, 0.365, 19.336], [5.098, 9.532, 23.261], [9.526, 0.659, 13.439], [6.919, 8.596, 17.712], [8.66, 8.382, 19.689], [3.284, 9.596, 19.239], [2.336, 6.066, 16.38], [10.368, 4.544, 19.23], [10.343, 4.323, 21.308], [10.34, 7.046, 21.503], [10.351, 9.574, 21.304], [5.521, 7.402, 15.587], [1.598, 9.529, 23.259], [2.837, 4.422, 15.563], [3.343, 4.323, 21.31], [3.323, 4.311, 19.176], [10.344, 1.797, 21.502], [6.971, 4.423, 19.179], [1.548, 8.333, 19.657], [3.344, 7.044, 21.505], [8.592, 4.282, 23.264], [2.559, 0.72, 16.706], [6.848, 7.042, 21.497], [1.417, 1.825, 17.992], [8.536, 7.144, 18.084], [1.618, 5.61, 19.22], [1.598, 1.471, 23.312], [3.346, 0.325, 22.886], [8.589, 1.805, 17.925], [8.59, 6.727, 23.323], [7.563, 3.637, 17.429], [4.712, 3.38, 15.61], [8.587, 3.077, 19.671], [3.35, 9.569, 21.305], [6.844, 5.576, 22.892], [8.592, 2.912, 21.79], [5.152, 3.434, 19.591], [3.273, 8.325, 17.682], [4.182, 5.821, 18.381], [4.747, 0.345, 18.74], [6.843, 0.327, 22.891], [8.593, 8.162, 21.788], [3.675, 5.258, 14.052], [1.591, 4.279, 23.264], [8.598, 9.535, 23.256], [5.1, 8.424, 19.612], [5.178, 7.385, 17.678], [1.593, 8.16, 21.788], [8.673, 5.64, 19.508], [2.896, 3.265, 17.452], [10.188, 5.834, 17.555], [5.092, 1.475, 23.318], [5.093, 2.914, 21.79], [5.097, 8.16, 21.789], [1.588, 6.721, 23.318], [6.844, 9.572, 21.307], [10.339, 5.575, 22.893], [6.679, 9.973, 19.097], [1.548, 3.077, 19.677], [1.595, 2.913, 21.788], [3.341, 5.574, 22.895], [10.294, 0.651, 17.704], [8.592, 1.475, 23.317], [6.845, 4.32, 21.309], [10.291, 9.725, 19.189], [8.843, 1.907, 15.821], [2.546, -0.192, 15.046], [9.045, 4.328, 13.748], [8.215, 6.698, 16.007], [3.842, 0.726, 12.04], [1.756, 0.73, 13.543], [9.135, 4.443, 16.102], [6.858, 0.867, 17.507], [4.125, 2.604, 12.981], [10.342, 8.341, 17.708], [8.503, 0.359, 19.399], [7.71, 9.466, 14.947], [4.855, 1.394, 16.637], [0.835, 3.963, 15.026], [6.601, 1.783, 14.236], [6.683, 6.129, 18.188], [6.543, 4.419, 12.959], [5.446, 3.243, 13.896], [7.248, 7.685, 14.806], [10.339, 3.206, 17.681], [3.903, 7.421, 13.895], [8.111, 0.776, 14.638], [4.267, 0.143, 14.755]]}, "run_times": ["melt and quench of 2 cells with the learned potential PET-MAD, 64 runs (166 atoms): 3,699 to 5,642 s each on 4 vCPUs (AMD EPYC).", "r²SCAN relaxation in VASP, 128 runs (166 atoms): 1,316 to 18,866 s each on 16 vCPUs (AMD EPYC, Intel Xeon).", "HSE06 single point in VASP, 4 runs (166 atoms): 1,279 to 2,992 s each on 16 vCPUs (AMD EPYC, Intel Xeon)."]}